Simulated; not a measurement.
{"formula": "Ni3O4", "space_group": "Fd-3m", "property": "surface energy and work function", "of": {"face": "(1 1 1)", "terminations": ["Ni, with Ni at 0.58 Å and 4 O at 1.23 Å beneath it as cut", "Ni, with 4 O at 0.64 Å beneath it as cut"]}, "method": {"name": "r²SCAN on a slab", "program": "dft", "known_error": "In our r²SCAN tests on four faces of Fe and Ni, work functions were 0.25 to 1.0 eV too low, and Fe's mean surface energy matched measurement; other magnets' are untested."}, "notes": ["The slab was started in the crystal's magnetic order, and no other was tried at the face.", "The surface stress is rough: in our test on one face of a metal, it went from 0.8 to 1.9 N/m with the mesh and the thickness.", "The moments are sizes, for each element's outermost atoms, however deep those lie. Each is within a sphere whose radius is about 0.4 of its atom's shortest bond, so a change in that bond at the face changes the value by that alone.", "The cut breaks 17.6 Ni–O (1.87 to 1.96 Å) bonds per nm², for the two new faces together.", "The slab's two sides differ, so its energy and stress are their means, and any pair of numbers is in the order of the terminations.", "The slab's atoms weren't shaken in DFT, so any distortion that orders the orbitals at the face may have been missed. In our tests with a U on six faces whose ions have a choice of orbitals, shaking lowered two surface energies, by 12 and 23%.", "The slab is bare and stoichiometric. A learned potential (PET-OMat) chose its cut and starting positions, from which r²SCAN relaxed it, with its middle held. A reconstruction may have been missed, and no other thickness was tried.", "The remaining notes are on the crystal's structure and ground state.", "Without a U, r²SCAN can turn an insulating oxide or halide with moments into a metal.", "r²SCAN can give a metal moments that are too large, or that the real one lacks, and can choose the wrong order."], "caution": "Some of these results are doubtful; see the notes after them.", "values": {"mean_surface_energy_J_per_m2": 1.54, "work_function_eV": [3.38, 5.82], "mean_tensile_surface_stress_averaged_over_directions_N_per_m": 0.2, "outer_atoms_move_out_from_slab_middle_A": [{"Ni": -0.1}, {"Ni": -0.36}], "moment_within_spheres_of_topmost_atoms_μB": [{"Ni": 1.34}, {"Ni": 1.51}], "their_moment_within_spheres_in_the_crystal_μB": [{"Ni": 1.1}, {"Ni": 1.7}]}, "structure": {"origin_choice": 2, "cell": {"a": 8.111}, "sites": [["Ni", "8a", 0.125, 0.125, 0.125], ["Ni", "16d", 0.5, 0.5, 0.5], ["O", "32e", 0.2583, 0.2583, 0.2583]], "relaxed_in": "r²SCAN", "starting_structure": "a guess, made by putting other elements into another crystal's structure, and relaxing or resizing it with learned potentials", "slab": {"atoms": 42, "thickness_A": 14.0, "surface_cell": {"a": 5.74, "b": 5.74, "gamma": 120.0}}}, "ground_state": {"method": "r²SCAN", "program": "dft", "energy_above_hull_meV_per_atom": 0, "magnetic_order": "ferrimagnetic"}, "notes_on_the_results": {"notes": ["In r²SCAN+U (U = 2.4 eV on Ni) the crystal is a metal. Here it's relaxed and cut without the U, which our slabs keep only for closed shells, or for magnets with a clear gap. The slab's d or f electrons may still have settled in other orbitals than the crystal's, which isn't checked directly.", "Another cut of this face gives 1.49 J/m².", "The remaining notes are on the crystal's structure and ground state.", "The crystal's relaxation began in space group I4_1/amd with 14 atoms in the primitive cell, and ended within 0.03 Å of the higher symmetry of space group Fd-3m."]}, "run_times": {"this_property": ["The learned potential PET-OMat, first guess at the structure, which DFT may not use (14 atoms): 12 s on 4 vCPUs (Intel Xeon).", "The learned potential PET-OMat, screening and relaxations of candidate slabs, 4 runs: from 1.7 min (at most 96 atoms, 1 face) to 4.8 min (at most 96 atoms, 6 faces) on 16 vCPUs, summing to 12 min.", "r²SCAN relaxation in a fixed cell, 6 runs (spin-polarised, cell with vacuum): from 64 s (42 atoms, 49 k-points, 5 steps) to 5.2 min (70 atoms, 28 k-points, 6 steps) on 16 vCPUs (AMD EPYC), summing to 19 min.", "r²SCAN single point, 11 runs (spin-polarised): from 39 s (14 atoms, 1,600 k-points) to 7.4 min (70 atoms, 60 k-points, cell with vacuum) on 16 vCPUs, summing to 30 min.", "Together these used 16 vCPU-hours.", "These runs were for 6 cuts of its faces together."]}}